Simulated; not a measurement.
{"formula": "Ag2NiO2", "space_group": "C2/m", "property": "plasma frequency and Fermi velocity", "method": {"name": "r²SCAN", "program": "The DFT code and BoltzTraP2 26.3.1", "known_error": "In our tests on 28 metals, its plasma frequencies missed the measured ones by 13% in the median and were mostly too high, most of all in the magnets Fe and FeSn, at 1.7 and 2.6 times the measured."}, "notes": ["BoltzTraP2 interpolated the bands from 1332 irreducible k-points. The sums over the Fermi surface are at 300 K, without spin–orbit coupling. The plasma frequency is Drude's, unscreened. All electrons are taken to have one mean free path λ, which isn't calculated. Correlations that make electrons heavier are left out.", "These are the figures of the magnetic order that is given, and can change much with that order.", "The remaining notes are on the crystal's structure and ground state.", "A real form can lie above another if it is made at high pressure or temperature. DFT can also misrank two forms, as r²SCAN puts rutile above anatase, and hcp Co above bcc.", "Without a U, r²SCAN can turn an insulating oxide or halide with moments into a metal.", "r²SCAN can give a metal moments that are too large, or that the real one lacks, and can choose the wrong order."], "caution": "The crystal's structure or ground state is in some doubt; see the notes after the results.", "values": {"plasma_frequency_eV": 3.4, "rms_fermi_velocity_1e5_m_per_s": 3.98, "resistivity_times_mean_free_path_1e-16_ohm_m2": 19.8, "lowest_plasma_frequency_eV": 2.2, "highest_plasma_frequency_eV": 3.86, "resistivity_times_mean_free_path_along_best_axis_1e-16_ohm_m2": 14.2, "resistivity_times_mean_free_path_along_worst_axis_1e-16_ohm_m2": 43.3}, "structure": {"cell": {"a": 4.991, "b": 2.917, "c": 8.213, "beta": 93.36}, "sites": [["Ag", "4i", 0.1886, 0, 0.6397], ["Ni", "2a", 0, 0, 0], ["O", "4i", 0.3316, 0, 0.1233]], "relaxed_in": "r²SCAN", "starting_structure": "a measured one from the Crystallography Open Database"}, "ground_state": {"method": "r²SCAN", "program": "dft", "energy_above_hull_meV_per_atom": 34, "magnetic_order": "antiferromagnetic", "kind_of_order_is_decided_in_this_method": false}, "notes_on_the_results": {"notes": ["The plasma frequency is 3.86 eV along b, 3.85 along a and 2.20 normal to the ab plane, with a root mean square of 3.40.", "The resistivity times λ is 14.2 × 10⁻¹⁶ Ω m² along b, 17.2 at 5° from a and 43.3 at 5° from the normal to the ab plane, with a harmonic mean of 19.8.", "The remaining notes are on the crystal's structure and ground state.", "The crystal's relaxation began in space group R-3m with 5 atoms in the primitive cell, and didn't keep that symmetry.", "Another structure of this formula, in space group C2/m too, with much the same sites but 5% larger in volume, lies 25 meV per atom below the crystal.", "The magnetic order is undecided, since the lowest states are too close to rank with confidence."]}, "run_times": {"this_property": ["r²SCAN single point with band energies, 7 runs (10 atoms, 784 k-points, spin-polarised): from 33 s (bands at 444 k-points) to 64 s (bands at 222 k-points) on 16 vCPUs, summing to 5.8 min.", "BoltzTraP2, band interpolation and Boltzmann transport, 3 runs (10 atoms, 8 bands): from 7 s (222 irreducible k-points) to 11 s (1,332 irreducible k-points) on 4 vCPUs (Intel Xeon), summing to 25 s.", "Together these used 94 vCPU-minutes."]}}